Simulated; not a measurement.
{"material": "amorphous Ta₈₀Nb₁₁Ba₉ oxide", "family": "optical oxide films and glasses", "design": {"base": "Ta", "second": "Ba", "second_percent": 9, "third": "Nb", "third_percent": 11, "fourth": null, "fourth_percent": 0}, "nominal_atomic_percent": {"Ba": 2.67, "Nb": 3.27, "O": 70.28, "Ta": 23.77}, "method": "One cell of this glass, which learned potentials quenched from the melt and DFT then relaxed. One cell's values scatter about the glass's. Springs kept the hot anions from pairing. So fast a quench leaves more disorder than a real glass has, and the composition may really crystallise or unmix. VASP then calculated the cells in r²SCAN+rVV10 at one k-point, without spin. A cell counts as relaxed if no force is over 0.15 eV/Å. A learned potential proposes how the ions follow a strain or a field, and directions in which it slides are pinned. That can leave one cell's modulus a fifth too high. The moduli are Voigt's averages, an upper bound. Neighbours are counted within 1.32 times the cation's usual distance to its three nearest anions, and their means are over the cations. The mean bond length averages each kind of bond's median. The formation energy is from the elements' crystals and molecules, whose runs had their own cutoff and k-meshes, with no correction. The electrons' responses are plain r²SCAN's. The spectrum is of independent electrons on a finer mesh, with the empty bands raised by HSE06's shift. Tauc's line is fitted where α is 30,000 to 200,000 per cm, and no gap is given where it ends well below the cells' lowest transitions. The index is at 633 nm, from ε∞ in a finite field, with that spectrum's dispersion.", "check_against_measurements": {"summary": "Against measurements on dense films and bulk glasses of oxides and oxynitrides, this method's mean error, and its root-mean-square error in a change, were: density 1% low and 5% (45 cases); Young's modulus 18% low and 21% (29 cases); index 1% high and 3% (34 cases); dielectric constant κ 3% low and 37% (76 cases); Tauc gap 13% low and 23% (31 cases, and 1 with no value). Over amorphous materials of all sorts, they were 1% high and 2% for 50 bond lengths, and 1% high and 13% for 53 coordination numbers. No formation energy or thermal conductivity was compared.", "properties": {"density": {"bar": "met", "least_change_taken_as_resolved": "12%"}, "Young's modulus": {"bar": "missed, with an error in a change of 21% (23% among films), against a bar of 11% and 64% for predicting no change", "least_change_taken_as_resolved": "26%"}, "refractive index": {"bar": "missed, with an error in a change of 4.1% among films, against a bar of 3.5% and 19% for predicting no change", "least_change_taken_as_resolved": "7%"}, "dielectric constant κ": {"bar": "missed, with an error in a change of 37% (45% among films), against a bar of 15% and 90% for predicting no change", "least_change_taken_as_resolved": "57%"}, "Tauc gap": {"bar": "missed, with an error in a change of 23%, against a bar of 9% and 39% for predicting no change", "least_change_taken_as_resolved": "26%"}, "mean bond length": {"bar": "missed, with an error in a change of 2.7% among films, against a bar of 2% and 22% for predicting no change", "least_change_taken_as_resolved": "4%"}, "mean coordination number": {"bar": "missed, with an error in a change of 13% (15% among films), against a bar of 10% and 69% for predicting no change", "least_change_taken_as_resolved": "17%"}}}, "atoms_in_the_cell": {"Ba": 3, "Nb": 3, "O": 73, "Ta": 25}, "density_g_per_cm3": 7.221, "youngs_modulus_gpa": 99.471, "mean_coordination": 6.161, "mean_bond_length_angstrom": 2.111, "formation_energy_ev_per_atom": -3.062, "static_dielectric_constant": 19.358, "refractive_index": 2.104, "tauc_gap_ev": 4.183, "bulk_modulus_gpa": 74.261, "shear_modulus_gpa": 38.955, "electronic_dielectric_constant": 4.243, "hse06_gap_between_levels_at_gamma_ev": 4.234, "failures": [], "structure_from_the_learned_potential": {"cubic_cell_side_angstrom": 11.505, "positions_angstrom": {"Ba": [[4.444, 1.429, 5.128], [11.01, 7.409, 7.028], [10.141, 2.289, 2.225]], "Nb": [[9.76, 3.707, 5.932], [3.7, 8.94, 6.737], [2.167, 0.427, 11.194]], "O": [[7.065, 0.401, 5.127], [1.535, 1.395, 7.057], [9.568, 10.996, 9.031], [9.564, 8.06, 4.267], [5.292, 8.866, 11.213], [1.501, 5.296, 5.633], [1.968, 6.187, 8.657], [10.022, 5.841, 2.782], [0.669, 6.154, 11.307], [2.997, 7.427, 10.89], [1.203, 5.767, 2.725], [6.773, 0.082, 11.416], [5.565, 3.891, 7.862], [11.471, 0.955, 9.04], [3.028, 3.695, 3.854], [9.407, 0.924, 11.289], [1.212, 3.084, 2.335], [11.169, 3.517, 7.161], [0.42, 10.062, 4.417], [7.44, 7.192, 11.11], [9.221, 10.759, 4.186], [7.895, 4.546, 3.475], [8.686, 9.544, 10.981], [0.015, 8.162, 2.326], [3.173, 1.571, 0.896], [2.365, 7.612, 6.653], [2.461, 1.991, 9.641], [10.082, 6.231, 9.409], [6.128, 4.916, 0.726], [5.222, 5.63, 3.343], [5.288, 2.589, 10.528], [8.144, 8.101, 8.532], [7.575, 2.04, 9.782], [2.702, 10.21, 0.473], [4.249, 11.209, 10.266], [10.869, 0.646, 5.669], [3.911, 4.759, 9.806], [0.614, 0.781, 0.354], [7.959, 0.468, 2.293], [10.076, 10.411, 1.755], [10.643, 4.482, 0.744], [8.067, 4.237, 6.78], [1.648, 10.492, 9.765], [8.959, 2.302, 4.914], [4.52, 5.804, 6.578], [7.585, 2.91, 1.263], [4.959, 2.93, 2.423], [9.92, 7.252, 0.418], [11.109, 3.61, 4.425], [4.238, 8.113, 4.98], [4.877, 1.409, 8.258], [5.029, 7.912, 2.178], [5.904, 3.605, 5.004], [8.55, 4.454, 10.581], [1.973, 0.913, 4.367], [6.775, 10.975, 8.797], [6.7, 9.061, 4.22], [6.922, 6.423, 5.234], [2.709, 3.723, 7.634], [8.949, 1.489, 7.42], [8.594, 10.251, 6.643], [10.8, 8.712, 9.464], [7.413, 7.056, 2.566], [7.276, 9.635, 1.71], [0.955, 4.18, 9.787], [5.22, 11.338, 3.252], [5.711, 9.106, 6.915], [3.693, 9.001, 8.652], [9.709, 5.595, 5.464], [2.906, 4.564, 0.661], [2.934, 10.507, 6.194], [10.369, 2.999, 9.493], [0.338, 10.026, 7.197]], "Ta": [[6.9, 10.86, 3.513], [0.906, 2.531, 8.45], [9.123, 7.819, 10.323], [8.966, 0.502, 5.7], [1.26, 4.345, 3.9], [7.075, 3.555, 11.178], [3.07, 3.157, 1.852], [2.405, 5.662, 10.517], [10.611, 4.705, 10.419], [5.631, 7.511, 3.962], [11.446, 10.394, 8.932], [5.803, 0.677, 9.95], [2.726, 5.656, 7.008], [7.307, 9.565, 7.742], [6.3, 4.751, 6.299], [10.517, 9.497, 3.372], [4.17, 3.052, 8.874], [9.33, 1.352, 9.306], [1.162, 0.005, 5.654], [6.236, 4.307, 2.554], [8.657, 6.333, 3.935], [8.529, 11.048, 0.703], [3.573, 9.251, 10.581], [11.29, 6.48, 1.531], [6.524, 8.092, 1.007]]}}, "structure_relaxed_by_dft": {"cubic_cell_side_angstrom": 11.365, "positions_angstrom": {"Ba": [[4.446, 1.436, 5.199], [10.809, 7.75, 6.702], [9.682, 2.536, 2.427]], "Nb": [[9.54, 3.873, 5.996], [3.675, 8.77, 6.468], [2.395, 0.078, 11.097]], "O": [[6.993, 0.326, 5.194], [1.532, 1.497, 6.942], [9.506, 10.887, 9.847], [9.411, 8.045, 4.14], [5.521, 8.869, 10.782], [1.342, 5.336, 5.687], [2.067, 6.242, 8.69], [9.971, 5.772, 2.824], [0.821, 6.226, 11.194], [3.312, 7.18, 10.876], [1.291, 5.805, 2.766], [6.836, 11.347, 11.133], [5.195, 3.709, 7.416], [11.219, 0.954, 8.77], [2.884, 3.656, 3.978], [9.205, 1.37, 0.07], [1.005, 3.035, 2.527], [10.929, 3.57, 7.204], [0.375, 9.823, 4.54], [7.313, 6.861, 10.744], [9.088, 10.716, 4.107], [7.779, 4.538, 3.292], [8.445, 9.014, 11.144], [11.217, 8.149, 2.122], [2.75, 1.339, 1.086], [2.204, 7.597, 6.555], [2.424, 1.914, 9.496], [9.989, 6.061, 9.047], [5.902, 4.834, 0.667], [5.036, 5.695, 3.094], [5.161, 2.46, 10.383], [7.983, 7.883, 8.314], [7.413, 2.051, 9.601], [2.861, 9.835, 0.508], [4.184, 11.091, 10.129], [10.725, 0.749, 5.503], [3.987, 4.625, 9.675], [0.583, 0.001, 10.959], [7.915, 0.552, 2.181], [10.145, 10.499, 1.686], [10.841, 4.367, 0.856], [7.776, 4.379, 6.814], [1.957, 9.879, 9.525], [8.687, 2.397, 5.158], [4.436, 5.988, 6.528], [7.193, 2.823, 1.342], [4.725, 2.826, 2.441], [9.793, 6.588, 0.163], [10.839, 3.688, 4.542], [4.008, 8.115, 4.632], [4.83, 1.303, 8.092], [5.148, 8.098, 1.861], [5.81, 3.714, 4.708], [8.534, 4.308, 10.679], [2.017, 0.816, 4.319], [6.72, 10.731, 8.546], [6.641, 8.978, 4.086], [6.744, 6.42, 4.992], [2.522, 3.757, 7.604], [8.813, 1.164, 7.584], [8.705, 9.99, 6.585], [10.582, 8.622, 9.401], [7.405, 7.039, 2.323], [7.393, 9.649, 1.753], [1.018, 4.189, 9.75], [5.207, 11.334, 3.198], [5.666, 8.968, 6.513], [3.965, 8.597, 8.416], [9.441, 5.705, 5.445], [2.8, 4.318, 0.722], [2.912, 10.397, 6.21], [10.373, 3.001, 9.543], [0.316, 10.174, 7.359]], "Ta": [[6.888, 10.796, 3.42], [0.842, 2.585, 8.39], [9.011, 7.484, 10.009], [8.854, 0.527, 5.79], [1.155, 4.392, 3.987], [6.907, 3.513, 11.07], [2.842, 2.975, 2.002], [2.497, 5.496, 10.491], [10.528, 4.764, 10.437], [5.468, 7.556, 3.624], [0.098, 10.302, 9.207], [5.83, 0.631, 9.713], [2.643, 5.686, 7.022], [7.211, 9.34, 7.453], [6.078, 4.813, 6.127], [10.379, 9.5, 3.331], [4.017, 2.914, 8.749], [9.289, 1.392, 9.482], [1.138, 0.059, 5.681], [6.029, 4.209, 2.542], [8.464, 6.346, 3.808], [8.587, 10.927, 0.619], [3.712, 8.923, 10.264], [11.239, 6.384, 1.551], [6.754, 8.124, 0.714]]}}, "run_times": ["melt and quench on the learned potential PET-MAD-S 1.6 (with VASP's single points, to correct its pressure), 6 runs (97 to 104 atoms): 6,712 to 7,752 s each on 4 vCPUs (AMD EPYC).", "r²SCAN+rVV10 relaxation in VASP, 6 runs (97 to 104 atoms): 1,043 to 2,399 s each on 16 vCPUs (AMD EPYC, Intel Xeon).", "r²SCAN response to a field in VASP, 4 runs (97 to 104 atoms): 2,099 to 3,284 s each on 16 vCPUs (AMD EPYC).", "r²SCAN response to a field in VASP (again, by damped steps, as the Born charges had missed their sum rule) (97 atoms): 3,897 s on 16 vCPUs (AMD EPYC).", "r²SCAN+rVV10 force constants in VASP, 4 runs (97 to 104 atoms): 842 to 926 s each on 16 vCPUs (AMD EPYC, Intel Xeon).", "r²SCAN+rVV10 elastic constants in VASP, 6 runs (97 to 104 atoms): 1,165 to 2,050 s each on 16 vCPUs (AMD EPYC, Intel Xeon).", "HSE06 levels in VASP, 4 runs (97 to 104 atoms): 397 to 438 s each on 16 vCPUs (AMD EPYC).", "r²SCAN optical spectrum in VASP, 4 runs (97 to 104 atoms): 789 to 1,595 s each on 16 vCPUs (AMD EPYC, Intel Xeon)."]}